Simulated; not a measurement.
{"subject": "Diffusion of Ta along the Σ13 (431)[-111] symmetric tilt boundary of Cu (fcc)", "series": ["Solutes and the host's own atoms diffusing along the Σ13 (431)[-111] symmetric tilt boundary of Cu (fcc), in which the moving element changes", "Diffusion of Ta along grain boundaries of Cu (fcc), in which the boundary changes", "Diffusion of Ta along the Σ13 (431)[-111] symmetric tilt boundary of metals, in which the host changes"], "method": "Plane-wave PAW r²SCAN, at a cutoff of 450 eV, with no spin–orbit coupling, zero-point energy, tunnelling or entropy. The periodic cell has 204 sites and one defect, 9.8 Å from its images. Its size is fixed, as are the atoms at its second boundary, 12.2 Å away. The perfect crystal's cell has 108 sites, and meshes that are about as dense. A learned potential proposed the defect's forms and the hops between them, some of several atoms at once, within about 4.5 Å of the boundary. An optimiser of ours then relaxed on r²SCAN's forces the forms that might be lowest, and the forms and saddles of the lowest routes, aiming at 0.03 eV/Å, on 4 k-points and with a Gaussian smearing of 0.25 eV. It passed by those of the host's hops that the potential, corrected by the case's DFT results, put about 0.3 eV or more under their route's top. For some lesser hop it found only a path that stays under the route's top, and no saddle. Hops in which atoms pass from site to site in a ring round the cell were left out. Each relaxed hop was traced from end to end, in steps that move no atom by more than about 1 Å, so a short one may have no points but its ends and its top. No frequencies were calculated. Each energy is a single point on 25 k-points, with a search for lower electronic states, extrapolated from a smearing of 0.15 eV. There the program solves a few k-points and interpolates to the rest, and the search's trials take a coarser mesh. The other methods are such single points on r²SCAN's deciding structures, on 25 k-points, scaled to their own volume of Cu: PBEsol (360 eV, lengths × 0.9964) and RPBE (360 eV, lengths × 1.0269). Lengths, charges and moments are r²SCAN's. A route is a chain of hops that carries Ta on without end, at least partly along the named direction, and its migration barrier is its highest point over that defect's lowest form. A guest and its vacancy or extra atom travel together, within about half the cell's width, so routes on which they part are left out. Each activation energy counts from the lowest state in its own cell, so where the boundary binds the mover it can have a higher one than the crystal and still carry more. An activation energy adds the cost of forming that defect from the lowest state of Ta in the same cell, with the host's atoms taken from or given to the perfect crystal.", "known_errors": "In random cases without a gap, a second search, twice as hard and on another potential, changed the easiest direction's value by 0.03 eV on average (2% of the mean value), and by over 0.1 eV in 4 of 32, and the other direction's by 0.02 eV on average (1% of the mean value), and by over 0.1 eV in 3 of 32. In tests, mostly of metals' grain boundaries, a new search in a cell of about twice the area changed the easiest direction's value by 0.15 eV on average (8% of the mean value), and by over 0.1 eV in 7 of 12, and the other direction's by 0.13 eV on average (6% of the mean value), and by over 0.1 eV in 3 of 11. One ordered boundary or interface at 0 K isn't a real one, which is more disordered and has many routes.", "lab_check": "This sort missed its lab check, of activation energies in metals. Differences between guests in one metal were off by 0.41 eV, or 148% of their measured size. Differences between metals' self-diffusion were off by 0.50 eV, or 54% of their measured size. Most guests' measurements are of the triple product, which includes segregation, and were compared with the route's top over the guest in the perfect crystal. The median of three of our higher-energy boundaries stood for a polycrystal. Each was taken in its easiest direction, though a real polycrystal needs the harder ones too.", "clean_boundary": {"method": "r²SCAN", "crystal": "fcc", "sigma": 13, "disorientation_deg": 27.8, "energy_J_m2": 0.94, "excess_volume_A": 0.28, "work_of_separation_J_m2": 2.81, "roomiest_hole_radius_A": 1.92, "roomiest_hole_radius_in_the_bulk_A": 1.79, "repeat_in_coincidence_cells": 1, "found_by": "A search of 692 trials on interatomic potentials, ranked by the learned PET-MAD, varied the grains' slide, the boundary's number of atoms and its repeat, at the crystal's composition. r²SCAN relaxed the lowest candidates, and this is the lowest of those that ended soundly, or the simplest that ties with it. Another form lies within 3% of its energy."}, "doubts": ["Some of these results are doubtful; see the notes after them."], "in_the_perfect_crystal": [{"defect": "Ta on a site", "searched": {"PET-MAD": {"starts": 5, "forms": 1}, "r²SCAN": {"forms": 1}}, "forms": [{"form": "A", "Ta": {"neighbours_A": {"Cu": [2.59, 2.59, 2.59, 2.59, 2.59, 2.59, 2.59, 2.59, 2.59, 2.59, 2.59, 2.59]}, "next_atom_beyond_those_A": 3.57, "Voronoi_volume_A3": 12.3, "from_the_nearest_Cu_site_A": 0.0, "Bader_charge_e": 1.18, "moment_muB": 0.0}, "over_the_lowest_form_eV": {"r²SCAN": 0.0}}], "lowest_form_over_the_lowest_state_of_Ta_here_eV": {"r²SCAN": 0.0, "PBEsol": 0.0, "RPBE": 0.0}}, {"defect": "Ta in place of Cu, with one Cu vacancy", "searched": {"PET-MAD": {"starts": 20, "forms": 6, "paths": 8}, "r²SCAN": {"forms": 6, "paths": 2}}, "forms": [{"form": "A", "Ta": {"neighbours_A": {"Cu": [2.59, 2.59, 2.59, 2.59, 2.59, 2.59, 2.59, 2.59, 2.6, 2.6, 2.6, 2.6]}, "next_atom_beyond_those_A": 3.57, "Voronoi_volume_A3": 12.3, "from_the_nearest_Cu_site_A": 0.01, "Bader_charge_e": 1.18, "moment_muB": 0.0}, "emptiest_Cu_site_before_it_was_emptied": {"neighbours_A": {"Cu": [2.53, 2.53, 2.53, 2.53, 2.53, 2.53, 2.53, 2.53, 2.53, 2.53, 2.53, 2.53]}, "next_atom_beyond_those_A": 3.58, "Voronoi_volume_A3": 11.4}, "nearest_atom_to_that_site_now_A": 2.48, "Ta_to_that_A": 6.68, "over_the_lowest_form_eV": {"r²SCAN": 0.0}}, {"form": "B", "Ta": {"neighbours_A": {"Cu": [2.55, 2.55, 2.55, 2.55, 2.58, 2.58, 2.64, 2.64, 2.64, 2.64, 2.67]}, "next_atom_beyond_those_A": 3.39, "Voronoi_volume_A3": 13.5, "from_the_nearest_Cu_site_A": 0.16, "Bader_charge_e": 1.19, "moment_muB": 0.0}, "emptiest_Cu_site_before_it_was_emptied": {"neighbours_A": {"Cu": [2.53, 2.53, 2.53, 2.53, 2.53, 2.53, 2.53, 2.53, 2.53, 2.53, 2.53, 2.53]}, "next_atom_beyond_those_A": 3.58, "Voronoi_volume_A3": 11.4}, "nearest_atom_to_that_site_now_A": 2.36, "Ta_to_that_A": 2.36, "over_the_lowest_form_eV": {"r²SCAN": 0.01}}, {"form": "C", "Ta": {"neighbours_A": {"Cu": [2.58, 2.58, 2.58, 2.58, 2.59, 2.59, 2.6, 2.6, 2.6, 2.6, 2.61, 2.62]}, "next_atom_beyond_those_A": 3.55, "Voronoi_volume_A3": 12.3, "from_the_nearest_Cu_site_A": 0.03, "Bader_charge_e": 1.18, "moment_muB": 0.0}, "emptiest_Cu_site_before_it_was_emptied": {"neighbours_A": {"Cu": [2.53, 2.53, 2.53, 2.53, 2.53, 2.53, 2.53, 2.53, 2.53, 2.53, 2.53, 2.53]}, "next_atom_beyond_those_A": 3.58, "Voronoi_volume_A3": 11.4}, "nearest_atom_to_that_site_now_A": 2.41, "Ta_to_that_A": 5.03, "over_the_lowest_form_eV": {"r²SCAN": 0.02}}, {"form": "D", "Ta": {"neighbours_A": {"Cu": [2.58, 2.58, 2.58, 2.59, 2.59, 2.59, 2.59, 2.59, 2.59, 2.59, 2.59, 2.59]}, "next_atom_beyond_those_A": 3.57, "Voronoi_volume_A3": 12.2, "from_the_nearest_Cu_site_A": 0.0, "Bader_charge_e": 1.17, "moment_muB": 0.0}, "emptiest_Cu_site_before_it_was_emptied": {"neighbours_A": {"Cu": [2.53, 2.53, 2.53, 2.53, 2.53, 2.53, 2.53, 2.53, 2.53, 2.53, 2.53, 2.53]}, "next_atom_beyond_those_A": 3.58, "Voronoi_volume_A3": 11.4}, "nearest_atom_to_that_site_now_A": 2.48, "Ta_to_that_A": 3.58, "over_the_lowest_form_eV": {"r²SCAN": 0.06}}], "lowest_form_over_the_lowest_state_of_Ta_here_eV": {"r²SCAN": 1.12, "PBEsol": 1.22, "RPBE": 0.97}, "main_hops": [{"hop": 1, "between_forms": ["B", "B"], "atoms_that_move_A": [["Ta", 2.2]], "Ta_at_the_top": {"neighbours_A": {"Cu": [2.45, 2.45, 2.45, 2.45, 2.75, 2.75, 2.75, 2.75]}, "next_atom_beyond_those_A": 3.27, "Voronoi_volume_A3": 15.1, "Bader_charge_e": 1.21, "moment_muB": 0.0}, "top_over_its_two_ends_eV": {"r²SCAN": [0.76, 0.76]}, "top_over_the_lowest_form_eV": {"r²SCAN": 0.77}}], "lowest_route_in_any_direction": {"hops_in_a_repeat": 5, "repeat_A": 2.53, "highest_hop": 1, "migration_barrier_eV": {"r²SCAN": 0.77, "PBEsol": 0.75, "RPBE": 0.79}}}, {"defect": "Ta as an interstitial, or on a site beside an interstitial Cu atom", "not_calculated": "The learned potential put this defect's forms, and any routes that it found, over 1 eV above another's."}], "at_the_boundary": [{"defect": "Ta on a site", "searched": {"PET-MAD": {"starts": 30, "forms": 14}, "r²SCAN": {"forms": 1}}, "forms": [{"form": "A", "Ta": {"height_A": 0.01, "neighbours_A": {"Cu": [2.57, 2.61, 2.63, 2.64, 2.67, 2.67, 2.68, 2.7, 2.7, 3.07, 3.08, 3.08, 3.09, 3.17, 3.18, 3.28]}, "next_atom_beyond_those_A": 4.06, "Voronoi_volume_A3": 14.4, "from_the_nearest_Cu_site_A": 0.07, "Bader_charge_e": 1.24, "moment_muB": 0.0}, "over_the_lowest_form_eV": {"r²SCAN": 0.0}}], "lowest_form_over_the_lowest_state_of_Ta_here_eV": {"r²SCAN": 0.0, "PBEsol": 0.0, "RPBE": 0.0}}, {"defect": "Ta in place of Cu, with one Cu vacancy", "searched": {"PET-MAD": {"starts": 292, "forms": 202, "paths": 512}, "r²SCAN": {"forms": 35, "paths": 25, "further_tops_looked_at": 11}}, "forms": [{"form": "A", "Ta": {"height_A": 0.0, "neighbours_A": {"Cu": [2.55, 2.64, 2.66, 2.67, 2.72, 2.73, 2.73, 2.74, 2.77, 2.77, 2.99, 3.0, 3.03, 3.03]}, "next_atom_beyond_those_A": 3.48, "Voronoi_volume_A3": 14.4, "from_the_nearest_Cu_site_A": 0.23, "Bader_charge_e": 1.21, "moment_muB": 0.0}, "emptiest_Cu_site_before_it_was_emptied": {"height_A": 0.0, "neighbours_A": {"Cu": [2.29, 2.29, 2.42, 2.42, 2.43, 2.47, 2.49, 2.5, 2.5]}, "next_atom_beyond_those_A": 3.2, "Voronoi_volume_A3": 11.4}, "nearest_atom_to_that_site_now_A": 1.88, "Ta_to_that_A": 2.26, "over_the_lowest_form_eV": {"r²SCAN": 0.0}}, {"form": "B", "Ta": {"height_A": 0.0, "neighbours_A": {"Cu": [2.57, 2.61, 2.64, 2.65, 2.66, 2.67, 2.67, 2.71, 2.71, 3.04, 3.05, 3.07, 3.07, 3.16, 3.16, 3.3]}, "next_atom_beyond_those_A": 4.01, "Voronoi_volume_A3": 14.4, "from_the_nearest_Cu_site_A": 0.11, "Bader_charge_e": 1.24, "moment_muB": 0.0}, "emptiest_Cu_site_before_it_was_emptied": {"height_A": 0.0, "neighbours_A": {"Cu": [2.29, 2.29, 2.42, 2.42, 2.43, 2.47, 2.49, 2.5, 2.5]}, "next_atom_beyond_those_A": 3.2, "Voronoi_volume_A3": 11.4}, "nearest_atom_to_that_site_now_A": 1.88, "Ta_to_that_A": 4.2, "over_the_lowest_form_eV": {"r²SCAN": 0.01}}, {"form": "C", "Ta": {"height_A": 0.01, "neighbours_A": {"Cu": [2.57, 2.59, 2.63, 2.64, 2.66, 2.66, 2.68, 2.7, 2.7, 3.06, 3.06, 3.08, 3.08, 3.16, 3.17, 3.28]}, "next_atom_beyond_those_A": 4.03, "Voronoi_volume_A3": 14.3, "from_the_nearest_Cu_site_A": 0.1, "Bader_charge_e": 1.24, "moment_muB": 0.0}, "emptiest_Cu_site_before_it_was_emptied": {"height_A": 0.0, "neighbours_A": {"Cu": [2.29, 2.29, 2.42, 2.42, 2.43, 2.47, 2.49, 2.5, 2.5]}, "next_atom_beyond_those_A": 3.2, "Voronoi_volume_A3": 11.4}, "nearest_atom_to_that_site_now_A": 1.85, "Ta_to_that_A": 4.18, "over_the_lowest_form_eV": {"r²SCAN": 0.02}}, {"form": "D", "Ta": {"height_A": 1.25, "neighbours_A": {"Cu": [2.56, 2.57, 2.57, 2.59, 2.61, 2.62, 2.63, 2.65, 2.67, 2.68, 2.69, 2.78]}, "next_atom_beyond_those_A": 3.16, "Voronoi_volume_A3": 12.9, "from_the_nearest_Cu_site_A": 0.11, "Bader_charge_e": 1.18, "moment_muB": 0.0}, "emptiest_Cu_site_before_it_was_emptied": {"height_A": 0.0, "neighbours_A": {"Cu": [2.29, 2.29, 2.42, 2.42, 2.43, 2.47, 2.49, 2.5, 2.5]}, "next_atom_beyond_those_A": 3.2, "Voronoi_volume_A3": 11.4}, "nearest_atom_to_that_site_now_A": 1.75, "Ta_to_that_A": 3.91, "over_the_lowest_form_eV": {"r²SCAN": 0.5}}, {"form": "E", "Ta": {"height_A": 2.62, "neighbours_A": {"Cu": [2.53, 2.53, 2.59, 2.6, 2.6, 2.61, 2.62, 2.62, 2.64, 2.64, 2.66, 2.73]}, "next_atom_beyond_those_A": 3.4, "Voronoi_volume_A3": 12.6, "from_the_nearest_Cu_site_A": 0.14, "Bader_charge_e": 1.17, "moment_muB": 0.0}, "emptiest_Cu_site_before_it_was_emptied": {"height_A": 0.0, "neighbours_A": {"Cu": [2.29, 2.29, 2.42, 2.42, 2.43, 2.47, 2.49, 2.5, 2.5]}, "next_atom_beyond_those_A": 3.2, "Voronoi_volume_A3": 11.4}, "nearest_atom_to_that_site_now_A": 1.87, "Ta_to_that_A": 4.14, "over_the_lowest_form_eV": {"r²SCAN": 0.55}}], "lowest_form_over_the_lowest_state_of_Ta_here_eV": {"r²SCAN": 0.14, "PBEsol": 0.17, "RPBE": 0.12}, "main_hops": [{"hop": 1, "between_forms": ["one that isn't listed", "one that isn't listed"], "atoms_that_move_A": [["Cu", 2.52], ["Cu", 2.3]], "Cu_at_the_top": {"height_A": 0.05, "neighbours_A": {"Cu": [2.31, 2.32, 2.35, 2.36, 2.45, 2.46, 2.49, 2.73, 2.88]}, "next_atom_beyond_those_A": 2.9, "Voronoi_volume_A3": 11.9, "Bader_charge_e": -0.05, "moment_muB": -0.0}, "top_over_the_lowest_form_eV": {"r²SCAN": 1.58}}, {"hop": 2, "between_forms": ["one that isn't listed", "one that isn't listed"], "atoms_that_move_A": [["Cu", 2.21]], "Cu_at_the_top": {"height_A": 1.77, "neighbours_A": {"Cu": [2.3, 2.4, 2.4, 2.57, 2.65, 2.76, 2.87, 2.88], "Ta": [2.57]}, "next_atom_beyond_those_A": 3.11, "Voronoi_volume_A3": 14.1, "Bader_charge_e": -0.05, "moment_muB": -0.0}, "top_over_the_lowest_form_eV": {"r²SCAN": 1.63}}, {"hop": 3, "between_forms": ["one that isn't listed", "one that isn't listed"], "atoms_that_move_A": [["Cu", 2.55]], "Cu_at_the_top": {"height_A": 1.27, "neighbours_A": {"Cu": [2.32, 2.37, 2.44, 2.47, 2.48, 2.6], "Ta": [2.58]}, "next_atom_beyond_those_A": 2.9, "Voronoi_volume_A3": 14.1, "Bader_charge_e": -0.14, "moment_muB": 0.0}, "top_over_the_lowest_form_eV": {"r²SCAN": 1.65}}, {"hop": 4, "between_forms": ["E", "D"], "atoms_that_move_A": [["Ta", 2.47], ["Cu", 2.46], ["Cu", 2.37], ["Cu", 1.77]], "Ta_at_the_top": {"height_A": 1.56, "neighbours_A": {"Cu": [2.54, 2.57, 2.61, 2.63, 2.65, 2.67, 2.75, 2.77, 2.81, 2.93, 3.15, 3.15]}, "next_atom_beyond_those_A": 3.2, "Voronoi_volume_A3": 15.1, "Bader_charge_e": 1.25, "moment_muB": 0.0}, "top_over_its_two_ends_eV": {"r²SCAN": [1.13, 1.18]}, "top_over_the_lowest_form_eV": {"r²SCAN": 1.68}}], "lowest_route_along_[-111]": {"hops_in_a_repeat": 15, "repeat_A": {"[-111]": 4.13, "[2-57]": 5.26}, "highest_hop": 4, "migration_barrier_eV": {"r²SCAN": 1.68, "PBEsol": 1.75, "RPBE": 1.49}}, "lowest_route_along_[2-57]": {"hops_in_a_repeat": 15, "repeat_A": {"[-111]": 4.13, "[2-57]": 5.26}, "highest_hop": 4, "migration_barrier_eV": {"r²SCAN": 1.68, "PBEsol": 1.75, "RPBE": 1.49}}}, {"defect": "Ta as an interstitial, or on a site beside an interstitial Cu atom", "searched": {"PET-MAD": {"starts": 206, "forms": 78, "paths": 308}, "r²SCAN": {"forms": 24, "paths": 18, "further_tops_looked_at": 2}}, "forms": [{"form": "A", "Ta": {"height_A": 0.0, "neighbours_A": {"Cu": [2.56, 2.62, 2.64, 2.65, 2.67, 2.67, 2.68, 2.69, 2.69, 3.06, 3.07, 3.08, 3.08, 3.15, 3.15, 3.35]}, "next_atom_beyond_those_A": 4.06, "Voronoi_volume_A3": 14.4, "from_the_nearest_Cu_site_A": 0.07, "Bader_charge_e": 1.23, "moment_muB": 0.0}, "Cu_atom_farthest_off_a_site": {"height_A": 1.11, "neighbours_A": {"Cu": [2.23, 2.31, 2.39, 2.41, 2.43, 2.46, 2.51, 2.52, 2.58, 2.71]}, "next_atom_beyond_those_A": 3.29, "Voronoi_volume_A3": 11.3, "from_the_nearest_Cu_site_A": 1.16}, "Ta_to_that_A": 5.57, "host_atoms_well_off_their_sites": 2, "over_the_lowest_form_eV": {"r²SCAN": 0.0}}, {"form": "B", "Ta": {"height_A": 0.01, "neighbours_A": {"Cu": [2.57, 2.6, 2.63, 2.63, 2.68, 2.68, 2.69, 2.7, 2.7, 3.08, 3.09, 3.1, 3.1, 3.16, 3.17, 3.29]}, "next_atom_beyond_those_A": 4.02, "Voronoi_volume_A3": 14.5, "from_the_nearest_Cu_site_A": 0.08, "Bader_charge_e": 1.24, "moment_muB": 0.0}, "Cu_atom_farthest_off_a_site": {"height_A": 1.11, "neighbours_A": {"Cu": [2.22, 2.31, 2.39, 2.41, 2.43, 2.45, 2.5, 2.52, 2.56, 2.73]}, "next_atom_beyond_those_A": 3.28, "Voronoi_volume_A3": 11.3, "from_the_nearest_Cu_site_A": 1.15}, "Ta_to_that_A": 5.94, "host_atoms_well_off_their_sites": 2, "over_the_lowest_form_eV": {"r²SCAN": 0.03}}, {"form": "C", "Ta": {"height_A": 1.36, "neighbours_A": {"Cu": [2.56, 2.57, 2.58, 2.63, 2.64, 2.65, 2.65, 2.66, 2.83, 2.87, 2.87, 2.95, 3.02]}, "next_atom_beyond_those_A": 3.35, "Voronoi_volume_A3": 14.0, "from_the_nearest_Cu_site_A": 0.26, "Bader_charge_e": 1.24, "moment_muB": 0.0}, "Cu_atom_farthest_off_a_site": {"height_A": 1.15, "neighbours_A": {"Cu": [2.22, 2.29, 2.38, 2.39, 2.46, 2.48, 2.48, 2.62, 2.82], "Ta": [2.56]}, "next_atom_beyond_those_A": 3.19, "Voronoi_volume_A3": 11.3, "from_the_nearest_Cu_site_A": 1.24}, "Ta_to_that_A": 2.56, "host_atoms_well_off_their_sites": 2, "over_the_lowest_form_eV": {"r²SCAN": 0.28}}, {"form": "D", "Ta": {"height_A": 2.46, "neighbours_A": {"Cu": [2.51, 2.55, 2.55, 2.58, 2.59, 2.6, 2.6, 2.61, 2.62, 2.65, 2.65, 2.7]}, "next_atom_beyond_those_A": 3.32, "Voronoi_volume_A3": 12.4, "from_the_nearest_Cu_site_A": 0.11, "Bader_charge_e": 1.19, "moment_muB": 0.0}, "Cu_atom_farthest_off_a_site": {"height_A": 1.17, "neighbours_A": {"Cu": [2.21, 2.29, 2.37, 2.42, 2.43, 2.44, 2.5, 2.52, 2.54, 2.78]}, "next_atom_beyond_those_A": 3.22, "Voronoi_volume_A3": 11.1, "from_the_nearest_Cu_site_A": 1.21}, "Ta_to_that_A": 4.08, "host_atoms_well_off_their_sites": 2, "over_the_lowest_form_eV": {"r²SCAN": 0.69}}, {"form": "E", "Ta": {"height_A": 1.39, "neighbours_A": {"Cu": [2.54, 2.55, 2.6, 2.6, 2.62, 2.63, 2.63, 2.64, 2.77, 2.86, 2.88, 3.04]}, "next_atom_beyond_those_A": 3.3, "Voronoi_volume_A3": 13.9, "from_the_nearest_Cu_site_A": 0.21, "Bader_charge_e": 1.2, "moment_muB": 0.0}, "Cu_atom_farthest_off_a_site": {"height_A": 1.15, "neighbours_A": {"Cu": [2.22, 2.29, 2.37, 2.38, 2.43, 2.47, 2.49, 2.67, 2.82], "Ta": [2.54]}, "next_atom_beyond_those_A": 3.17, "Voronoi_volume_A3": 11.2, "from_the_nearest_Cu_site_A": 1.25}, "Ta_to_that_A": 2.54, "host_atoms_well_off_their_sites": 5, "over_the_lowest_form_eV": {"r²SCAN": 0.72}}, {"form": "F", "Ta": {"height_A": 2.08, "neighbours_A": {"Cu": [2.4, 2.51, 2.53, 2.57, 2.59, 2.6, 2.65, 2.65, 2.65, 2.66, 2.74, 2.93]}, "next_atom_beyond_those_A": 3.28, "Voronoi_volume_A3": 12.7, "from_the_nearest_Cu_site_A": 0.21, "Bader_charge_e": 1.18, "moment_muB": 0.0}, "Cu_atom_farthest_off_a_site": {"height_A": 1.14, "neighbours_A": {"Cu": [2.22, 2.31, 2.37, 2.39, 2.44, 2.46, 2.5, 2.51, 2.53, 2.78]}, "next_atom_beyond_those_A": 3.23, "Voronoi_volume_A3": 11.2, "from_the_nearest_Cu_site_A": 1.18}, "Ta_to_that_A": 5.97, "host_atoms_well_off_their_sites": 2, "over_the_lowest_form_eV": {"r²SCAN": 0.79}}], "lowest_form_over_the_lowest_state_of_Ta_here_eV": {"r²SCAN": 0.11, "PBEsol": 0.13, "RPBE": 0.12}, "main_hops": [{"hop": 1, "between_forms": ["one that isn't listed", "one that isn't listed"], "atoms_that_move_A": [["Cu", 2.21], ["Cu", 2.12], ["Ta", 2.07], ["Cu", 1.31], ["Cu", 1.16]], "Ta_at_the_top": {"height_A": 0.83, "neighbours_A": {"Cu": [2.37, 2.45, 2.49, 2.58, 2.61, 2.71, 2.79, 2.81, 2.9, 2.91, 2.99]}, "next_atom_beyond_those_A": 3.11, "Voronoi_volume_A3": 14.1, "Bader_charge_e": 1.26, "moment_muB": 0.0}, "top_over_the_lowest_form_eV": {"r²SCAN": 1.78}}, {"hop": 2, "between_forms": ["one that isn't listed", "one that isn't listed"], "atoms_that_move_A": [["Cu", 1.23], ["Ta", 1.22], ["Cu", 1.08], ["Cu", 0.98], ["Cu", 0.96], ["Cu", 0.95]], "Ta_at_the_top": {"height_A": 0.93, "neighbours_A": {"Cu": [2.45, 2.55, 2.55, 2.67, 2.67, 2.68, 2.71, 2.79, 2.81, 2.85, 3.04, 3.08]}, "next_atom_beyond_those_A": 3.24, "Voronoi_volume_A3": 14.4, "Bader_charge_e": 1.25, "moment_muB": 0.0}, "top": "Its higher end, as no barrier was found between the two.", "top_over_the_lowest_form_eV": {"r²SCAN": 1.82}}, {"hop": 3, "between_forms": ["E", "C"], "atoms_that_move_A": [["Cu", 2.61], ["Cu", 2.31], ["Cu", 1.49], ["Cu", 0.92]], "Cu_at_the_top": {"height_A": 1.89, "neighbours_A": {"Cu": [2.26, 2.27, 2.33, 2.36, 2.37, 2.6, 2.62, 2.68]}, "next_atom_beyond_those_A": 3.13, "Voronoi_volume_A3": 12.7, "Bader_charge_e": 0.0, "moment_muB": -0.0}, "top_over_its_two_ends_eV": {"r²SCAN": [1.1, 1.54]}, "top_over_the_lowest_form_eV": {"r²SCAN": 1.82}}, {"hop": 4, "between_forms": ["E", "F"], "atoms_that_move_A": [["Cu", 2.56], ["Ta", 2.55], ["Cu", 1.81], ["Cu", 1.15]], "Ta_at_the_top": {"height_A": 1.85, "neighbours_A": {"Cu": [2.38, 2.46, 2.55, 2.58, 2.61, 2.62, 2.76, 2.81, 2.9]}, "next_atom_beyond_those_A": 3.06, "Voronoi_volume_A3": 14.3, "Bader_charge_e": 1.24, "moment_muB": 0.0}, "top_over_its_two_ends_eV": {"r²SCAN": [1.12, 1.05]}, "top_over_the_lowest_form_eV": {"r²SCAN": 1.84}}, {"hop": 5, "between_forms": ["one that isn't listed", "one that isn't listed"], "atoms_that_move_A": [["Ta", 1.8], ["Cu", 1.7], ["Cu", 1.64], ["Cu", 1.39], ["Cu", 1.18], ["Cu", 0.91], ["Cu", 0.88]], "Ta_at_the_top": {"height_A": 1.15, "neighbours_A": {"Cu": [2.47, 2.47, 2.52, 2.58, 2.63, 2.63, 2.67, 2.73, 2.75, 2.81]}, "next_atom_beyond_those_A": 3.09, "Voronoi_volume_A3": 13.9, "Bader_charge_e": 1.22, "moment_muB": 0.0}, "top_over_the_lowest_form_eV": {"r²SCAN": 1.88}}, {"hop": 6, "between_forms": ["C", "D"], "atoms_that_move_A": [["Ta", 2.67], ["Cu", 2.53], ["Cu", 2.49], ["Cu", 1.03], ["Cu", 0.99]], "Ta_at_the_top": {"height_A": 2.08, "neighbours_A": {"Cu": [2.45, 2.48, 2.5, 2.55, 2.58, 2.69, 2.74, 2.8, 2.82, 2.89, 2.93, 3.04]}, "next_atom_beyond_those_A": 3.4, "Voronoi_volume_A3": 14.0, "Bader_charge_e": 1.21, "moment_muB": 0.0}, "top_over_its_two_ends_eV": {"r²SCAN": [1.64, 1.23]}, "top_over_the_lowest_form_eV": {"r²SCAN": 1.92}}], "lowest_route_along_[-111]": {"hops_in_a_repeat": 10, "repeat_A": {"[-111]": 6.19, "[2-57]": 0.0}, "highest_hop": 4, "migration_barrier_eV": {"r²SCAN": 1.84, "PBEsol": 1.92, "RPBE": 1.58}}, "lowest_route_along_[2-57]": {"hops_in_a_repeat": 7, "repeat_A": {"[-111]": 4.13, "[2-57]": 5.26}, "highest_hop": 6, "migration_barrier_eV": {"r²SCAN": 1.92, "PBEsol": 1.98, "RPBE": 1.64}}}], "result": {"in the perfect crystal": {"carried_in_r²SCAN_by": "Ta in place of Cu, with one Cu vacancy", "activation_energy_eV": {"r²SCAN": 1.89, "PBEsol": 1.97, "RPBE": 1.76}}, "along [-111]": {"carried_in_r²SCAN_by": "Ta in place of Cu, with one Cu vacancy", "activation_energy_eV": {"r²SCAN": 1.81, "PBEsol": 1.92, "RPBE": 1.6}}, "along [2-57]": {"carried_in_r²SCAN_by": "Ta in place of Cu, with one Cu vacancy", "activation_energy_eV": {"r²SCAN": 1.81, "PBEsol": 1.92, "RPBE": 1.6}}, "segregation_energy_eV_negative_if_bound": {"r²SCAN": -0.8, "PBEsol": -0.82, "RPBE": -0.57}, "easiest_top_over_the_lowest_state_in_the_perfect_crystal_eV": {"r²SCAN": 1.01, "PBEsol": 1.1, "RPBE": 1.03}, "easiest_direction_less_the_perfect_crystal_eV": {"r²SCAN": -0.07, "PBEsol": -0.05, "RPBE": -0.16}, "agreement": "In r²SCAN and RPBE the activation energy is lower along the boundary. In PBEsol the difference is within 0.05 eV of zero. They span 0.11 eV, or 69% of the largest.", "with_the_segregation_energy_counted": {"about": "That difference plus the segregation energy is the change in the activation energy of the flux of Ta, while it's dilute and in equilibrium with the perfect crystal. A strongly bound one soon fills its sites, and then gains less.", "easiest_direction_less_the_perfect_crystal_eV": {"r²SCAN": -0.88, "PBEsol": -0.87, "RPBE": -0.73}, "agreement": "The methods agree on the sign. In r²SCAN, PBEsol and RPBE that flux has a lower activation energy along the boundary. They span 0.15 eV, or 17% of the largest."}, "log10_rates": {"about": "The common logarithm of (kT/h) exp(−E/kT), per second, with that activation energy as E. The prefactor is assumed, and entropies and correlation are left out, so it may be off by a few powers of ten.", "at_100_C": {"easiest direction": {"r²SCAN": -11.6, "PBEsol": -13.0, "RPBE": -8.7, "spread": 4.3}, "perfect crystal": {"r²SCAN": -12.6, "PBEsol": -13.7, "RPBE": -10.9, "spread": 2.8}}, "at_400_C": {"easiest direction": {"r²SCAN": -0.4, "PBEsol": -1.2, "RPBE": 1.2, "spread": 2.4}, "perfect crystal": {"r²SCAN": -1.0, "PBEsol": -1.6, "RPBE": -0.0, "spread": 1.6}}}}, "structures": {"of": "Ta in place of Cu, with one Cu vacancy, at the boundary, relaxed in r²SCAN", "cell_A": [[8.2576, 5.2632, 0.0], [-2.0644, 10.5264, 0.0], [0.0, 0.0, 24.3957]], "boundary_at_z_A": 12.2, "symbols": "Cu Cu Cu Cu Cu Cu Cu Cu Cu Cu Cu Cu Cu Cu Cu Cu Cu Cu Cu Cu Cu Cu Cu Cu Cu Cu Cu Cu Cu Cu Cu Cu Cu Cu Cu Cu Cu Cu Cu Cu Cu Cu Cu Cu Cu Cu Cu Cu Cu Cu Cu Cu Cu Cu Cu Cu Cu Cu Cu Cu Cu Cu Cu Cu Cu Cu Cu Cu Cu Cu Cu Cu Cu Cu Cu Cu Cu Cu Cu Cu Cu Cu Cu Cu Cu Cu Cu Cu Cu Cu Cu Cu Cu Cu Cu Cu Cu Cu Cu Cu Cu Cu Cu Cu Cu Cu Cu Cu Cu Cu Cu Cu Cu Cu Cu Cu Cu Cu Cu Cu Cu Cu Cu Cu Cu Cu Cu Cu Cu Cu Cu Cu Cu Cu Cu Cu Cu Cu Cu Cu Cu Cu Cu Cu Cu Cu Cu Cu Cu Cu Cu Cu Cu Cu Cu Cu Cu Cu Cu Cu Cu Cu Cu Cu Cu Cu Cu Cu Cu Cu Cu Cu Cu Cu Cu Cu Cu Cu Cu Cu Cu Cu Cu Cu Cu Cu Cu Cu Cu Cu Cu Cu Cu Cu Cu Cu Cu Cu Cu Cu Cu Cu Ta", "lowest_form_A": [[6.18, 1.46, 0.0], [4.1, 2.84, 0.0], [1.8, 4.2, 0.0], [1.98, 0.0, 0.0], [4.14, 0.5, 1.17], [2.09, 2.03, 1.32], [6.15, 3.35, 1.59], [6.15, 3.35, 22.8], [2.09, 2.03, 23.08], [4.14, 0.5, 23.23], [8.25, 6.72, 0.0], [6.16, 8.1, 0.0], [3.86, 9.46, 0.0], [4.05, 5.27, 0.0], [6.21, 5.77, 1.17], [4.15, 7.3, 1.32], [8.21, 8.61, 1.59], [8.21, 8.61, 22.8], [4.15, 7.3, 23.08], [6.21, 5.77, 23.23], [10.31, 11.99, 0.0], [8.23, 13.37, 0.0], [5.92, 14.73, 0.0], [6.11, 10.53, 0.0], [8.27, 11.03, 1.17], [6.22, 12.56, 1.32], [10.28, 13.88, 1.59], [10.28, 13.88, 22.8], [6.22, 12.56, 23.08], [8.27, 11.03, 23.23], [4.13, 4.7, 2.22], [6.24, 0.9, 2.4], [4.14, 2.33, 2.77], [2.03, 3.76, 3.08], [6.21, 5.15, 3.52], [2.08, 1.34, 3.83], [6.19, 2.73, 4.16], [4.11, 4.13, 4.58], [6.2, 0.31, 4.87], [4.13, 1.72, 5.26], [2.04, 3.15, 5.58], [6.18, 4.53, 5.95], [2.07, 0.73, 6.3], [6.19, 2.11, 6.66], [4.1, 3.52, 7.01], [2.04, 4.97, 7.34], [4.14, 1.11, 7.76], [2.05, 2.54, 8.07], [6.15, 3.91, 8.41], [2.07, 0.14, 8.74], [6.2, 1.48, 9.21], [4.08, 2.89, 9.49], [1.99, 4.38, 9.8], [4.18, 0.55, 10.41], [2.07, 1.92, 10.62], [6.13, 3.27, 10.89], [4.08, 4.77, 11.04], [6.23, 5.29, 12.2], [2.03, 3.85, 12.2], [4.06, 2.42, 12.2], [4.08, 4.78, 13.36], [6.13, 3.27, 13.51], [2.07, 1.92, 13.78], [4.18, 0.56, 13.99], [1.99, 4.38, 14.59], [4.08, 2.89, 14.9], [6.2, 1.48, 15.18], [2.07, 0.14, 15.65], [6.15, 3.91, 15.99], [2.05, 2.54, 16.32], [4.14, 1.11, 16.64], [2.04, 4.97, 17.05], [4.1, 3.52, 17.38], [6.19, 2.11, 17.73], [2.07, 0.73, 18.09], [6.18, 4.53, 18.45], [2.04, 3.15, 18.81], [4.14, 1.72, 19.13], [6.2, 0.31, 19.52], [4.11, 4.13, 19.82], [6.19, 2.73, 20.24], [2.08, 1.34, 20.57], [6.21, 5.15, 20.87], [2.02, 3.76, 21.32], [4.14, 2.33, 21.62], [6.24, 0.9, 22.0], [4.13, 4.7, 22.18], [6.19, 9.97, 2.22], [8.31, 6.17, 2.4], [6.2, 7.6, 2.75], [4.09, 9.02, 3.07], [8.27, 10.42, 3.52], [4.14, 6.6, 3.81], [8.25, 8.0, 4.14], [6.17, 9.4, 4.57], [8.27, 5.57, 4.88], [6.2, 6.98, 5.21], [4.11, 8.4, 5.57], [8.24, 9.82, 5.94], [4.12, 5.98, 6.26], [8.26, 7.39, 6.63], [6.17, 8.8, 6.99], [4.11, 10.22, 7.35], [6.19, 6.38, 7.63], [4.11, 7.8, 8.06], [8.22, 9.19, 8.4], [4.09, 5.36, 8.68], [8.28, 6.77, 9.13], [6.17, 8.18, 9.43], [4.08, 9.62, 9.85], [6.17, 5.82, 9.97], [4.15, 7.16, 10.56], [8.22, 8.5, 10.87], [6.18, 10.01, 11.03], [8.31, 10.55, 12.2], [4.11, 8.93, 12.2], [6.24, 7.68, 12.2], [8.5, 6.33, 12.2], [6.18, 10.01, 13.36], [8.22, 8.51, 13.52], [4.15, 7.16, 13.84], [6.18, 5.82, 14.42], [4.08, 9.62, 14.55], [6.17, 8.18, 14.97], [8.28, 6.77, 15.27], [4.09, 5.37, 15.71], [8.22, 9.2, 16.0], [4.11, 7.8, 16.34], [6.19, 6.38, 16.77], [4.11, 10.22, 17.04], [6.17, 8.8, 17.41], [8.26, 7.39, 17.76], [4.12, 5.98, 18.13], [8.24, 9.82, 18.45], [4.11, 8.4, 18.82], [6.2, 6.98, 19.18], [8.27, 5.57, 19.52], [6.18, 9.4, 19.83], [8.25, 8.0, 20.25], [4.14, 6.6, 20.59], [8.27, 10.42, 20.88], [4.09, 9.02, 21.32], [6.2, 7.6, 21.64], [8.31, 6.17, 22.0], [6.2, 9.97, 22.18], [8.26, 15.24, 2.22], [10.37, 11.43, 2.4], [8.27, 12.87, 2.76], [6.16, 14.28, 3.08], [10.34, 15.68, 3.53], [6.21, 11.87, 3.82], [10.32, 13.27, 4.15], [8.24, 14.67, 4.59], [10.33, 10.85, 4.87], [8.26, 12.26, 5.23], [6.18, 13.66, 5.59], [10.32, 15.08, 5.98], [6.18, 11.25, 6.27], [10.32, 12.68, 6.66], [8.24, 14.08, 7.02], [6.18, 15.49, 7.35], [8.25, 11.67, 7.64], [6.18, 13.06, 8.08], [10.3, 14.5, 8.48], [6.16, 10.64, 8.69], [10.34, 12.06, 9.15], [8.24, 13.47, 9.47], [6.13, 14.89, 9.81], [8.24, 11.1, 9.98], [6.21, 12.43, 10.63], [10.27, 13.85, 10.94], [8.21, 15.3, 11.05], [6.17, 14.34, 12.2], [8.26, 12.97, 12.2], [10.57, 11.64, 12.21], [8.21, 15.3, 13.34], [10.27, 13.85, 13.46], [6.21, 12.43, 13.77], [8.24, 11.1, 14.41], [6.13, 14.9, 14.59], [8.24, 13.47, 14.93], [10.34, 12.07, 15.24], [6.16, 10.64, 15.71], [10.31, 14.51, 15.92], [6.18, 13.06, 16.32], [8.25, 11.67, 16.75], [6.18, 15.49, 17.04], [8.25, 14.09, 17.37], [10.32, 12.68, 17.74], [6.19, 11.25, 18.12], [10.32, 15.08, 18.42], [6.18, 13.66, 18.8], [8.26, 12.26, 19.17], [10.33, 10.85, 19.52], [8.24, 14.67, 19.81], [10.32, 13.27, 20.24], [6.21, 11.87, 20.58], [10.34, 15.68, 20.86], [6.16, 14.28, 21.31], [8.27, 12.87, 21.64], [10.37, 11.43, 22.0], [8.26, 15.24, 22.17], [6.26, 0.95, 12.2]], "top_of_the_easiest_route_A": [[6.18, 1.46, 0.0], [4.1, 2.84, 0.0], [1.8, 4.2, 0.0], [1.98, 0.0, 0.0], [4.14, 0.5, 1.17], [2.09, 2.03, 1.32], [6.15, 3.35, 1.59], [6.15, 3.35, 22.8], [2.09, 2.03, 23.08], [4.14, 0.5, 23.23], [8.25, 6.72, 0.0], [6.16, 8.1, 0.0], [3.86, 9.46, 0.0], [4.05, 5.27, 0.0], [6.21, 5.77, 1.17], [4.15, 7.3, 1.32], [8.21, 8.61, 1.59], [8.21, 8.61, 22.8], [4.15, 7.3, 23.08], [6.21, 5.77, 23.23], [10.31, 11.99, 0.0], [8.23, 13.37, 0.0], [5.92, 14.73, 0.0], [6.11, 10.53, 0.0], [8.27, 11.03, 1.17], [6.22, 12.56, 1.32], [10.28, 13.88, 1.59], [10.28, 13.88, 22.8], [6.22, 12.56, 23.08], [8.27, 11.03, 23.23], [4.14, 4.7, 2.22], [6.26, 0.9, 2.39], [4.16, 2.34, 2.76], [2.06, 3.76, 3.08], [6.24, 5.16, 3.5], [2.12, 1.35, 3.81], [6.23, 2.73, 4.12], [4.16, 4.13, 4.58], [6.25, 0.31, 4.86], [4.19, 1.72, 5.22], [2.12, 3.13, 5.59], [6.25, 4.56, 5.89], [2.15, 0.71, 6.28], [6.27, 2.14, 6.6], [4.19, 3.52, 7.03], [2.15, 4.93, 7.34], [4.24, 1.09, 7.64], [2.2, 2.46, 8.1], [6.24, 4.0, 8.29], [2.13, 0.09, 8.72], [6.33, 1.67, 9.1], [2.17, 4.21, 9.77], [4.14, 1.13, 10.01], [1.99, 1.86, 10.73], [6.09, 5.3, 12.19], [3.6, 5.54, 11.17], [1.95, 3.84, 12.19], [3.89, 2.24, 12.44], [6.26, 1.21, 11.8], [4.02, 4.65, 13.31], [6.01, 3.18, 13.43], [1.91, 1.92, 13.86], [4.03, 0.51, 14.32], [1.92, 4.36, 14.62], [4.0, 2.88, 14.97], [6.12, 1.49, 15.26], [1.95, 0.11, 15.69], [6.08, 3.9, 15.98], [1.96, 2.52, 16.36], [4.06, 1.1, 16.73], [1.98, 4.95, 17.08], [4.04, 3.53, 17.4], [6.13, 2.12, 17.76], [2.0, 0.71, 18.12], [6.13, 4.53, 18.45], [2.0, 3.13, 18.83], [4.09, 1.71, 19.17], [6.16, 0.3, 19.54], [4.07, 4.13, 19.83], [6.16, 2.72, 20.25], [2.05, 1.33, 20.59], [6.18, 5.14, 20.88], [2.0, 3.75, 21.32], [4.12, 2.33, 21.63], [6.23, 0.9, 22.01], [4.11, 4.69, 22.19], [6.21, 9.98, 2.21], [8.32, 6.17, 2.39], [6.22, 7.61, 2.75], [4.12, 9.02, 3.06], [8.31, 10.43, 3.51], [4.18, 6.6, 3.8], [8.3, 8.01, 4.13], [6.23, 9.41, 4.54], [8.32, 5.58, 4.85], [6.25, 6.99, 5.2], [4.17, 8.4, 5.54], [8.33, 9.82, 5.91], [4.19, 5.97, 6.29], [8.34, 7.39, 6.61], [6.26, 8.83, 6.93], [4.19, 10.24, 7.34], [6.27, 6.42, 7.61], [4.19, 7.85, 8.0], [8.37, 9.18, 8.35], [4.21, 5.34, 8.76], [8.36, 6.76, 9.1], [6.31, 8.29, 9.3], [3.91, 9.91, 9.86], [6.23, 5.97, 10.01], [4.32, 7.58, 10.41], [8.19, 8.51, 10.86], [6.05, 9.99, 10.99], [8.07, 10.56, 12.17], [4.04, 9.13, 12.25], [6.14, 7.73, 12.2], [8.36, 6.31, 12.23], [6.01, 10.04, 13.36], [8.12, 8.53, 13.52], [4.08, 7.14, 13.76], [6.09, 5.81, 14.41], [3.99, 9.59, 14.65], [6.08, 8.18, 14.94], [8.17, 6.76, 15.28], [4.01, 5.36, 15.68], [8.15, 9.19, 16.01], [4.05, 7.77, 16.35], [6.12, 6.37, 16.76], [4.04, 10.21, 17.08], [6.11, 8.79, 17.41], [8.19, 7.38, 17.77], [4.06, 5.97, 18.13], [8.19, 9.8, 18.46], [4.06, 8.39, 18.83], [6.15, 6.98, 19.18], [8.22, 5.56, 19.52], [6.14, 9.39, 19.83], [8.22, 7.98, 20.26], [4.12, 6.59, 20.59], [8.24, 10.4, 20.88], [4.07, 9.02, 21.32], [6.19, 7.59, 21.64], [8.29, 6.16, 22.0], [6.18, 9.95, 22.19], [8.28, 15.25, 2.22], [10.39, 11.43, 2.39], [8.29, 12.88, 2.75], [6.19, 14.3, 3.06], [10.37, 15.68, 3.52], [6.24, 11.87, 3.8], [10.36, 13.26, 4.13], [8.3, 14.67, 4.57], [10.38, 10.84, 4.87], [8.32, 12.26, 5.2], [6.24, 13.68, 5.54], [10.39, 15.06, 5.95], [6.26, 11.26, 6.24], [10.39, 12.65, 6.62], [8.32, 14.06, 6.99], [6.27, 15.5, 7.3], [8.35, 11.64, 7.62], [6.27, 13.09, 8.01], [10.34, 14.45, 8.47], [6.25, 10.69, 8.66], [10.46, 11.98, 9.1], [8.3, 13.4, 9.43], [6.06, 14.86, 9.76], [8.37, 11.02, 9.96], [6.3, 12.42, 10.59], [10.24, 13.43, 11.04], [8.1, 15.19, 11.0], [10.26, 15.68, 11.99], [5.95, 14.31, 12.12], [8.13, 13.0, 12.3], [10.19, 11.52, 12.86], [8.11, 15.33, 13.32], [10.21, 13.85, 13.58], [6.09, 12.44, 13.75], [8.14, 11.09, 14.41], [6.02, 14.87, 14.54], [8.13, 13.46, 14.94], [10.25, 12.05, 15.32], [6.08, 10.63, 15.71], [10.21, 14.46, 16.03], [6.1, 13.05, 16.31], [8.18, 11.65, 16.77], [6.1, 15.47, 17.04], [8.17, 14.06, 17.4], [10.26, 12.65, 17.79], [6.13, 11.24, 18.13], [10.26, 15.07, 18.47], [6.13, 13.65, 18.81], [8.22, 12.24, 19.19], [10.29, 10.83, 19.54], [8.2, 14.66, 19.83], [10.29, 13.25, 20.27], [6.18, 11.86, 20.59], [10.31, 15.67, 20.88], [6.13, 14.28, 21.32], [8.25, 12.86, 21.64], [10.36, 11.42, 22.01], [8.24, 15.22, 22.19], [5.21, 3.49, 10.63]]}, "notes_on_the_results": {"doubts": ["For Ta in place of Cu, with one Cu vacancy, at the boundary: its highest hop along [-111] moves 4 atoms at once, by 9.1 Å in all, in a cell only 9.8 Å wide, so its barrier may depend on that width.", "For Ta in place of Cu, with one Cu vacancy, at the boundary: its highest hop along [2-57] moves 4 atoms at once, by 9.1 Å in all, in a cell only 9.8 Å wide, so its barrier may depend on that width.", "For Ta as an interstitial, or on a site beside an interstitial Cu atom, at the boundary: its highest hop along [-111] moves 4 atoms at once, by 8.1 Å in all, in a cell only 9.8 Å wide, so its barrier may depend on that width.", "For Ta as an interstitial, or on a site beside an interstitial Cu atom, at the boundary: its highest hop along [2-57] moves 5 atoms at once, by 9.7 Å in all, in a cell only 9.8 Å wide, so its barrier may depend on that width."]}, "run_times": ["search for forms and paths on the learned potential PET-MAD, 28 runs (107 to 205 atoms): 1 to 4,444 s each on 8 vCPUs (AMD EPYC, AMD EPYC 9755).", "search for forms and paths on the learned potential PET-MAD, 4 runs (203 to 205 atoms): 67 to 10,487 s each on 16 vCPUs (AMD EPYC 9755, Intel Xeon 6975P-C).", "force constants on the learned potential PET-MAD, from which DFT's optimiser starts, 48 runs (203 to 205 atoms): 62 to 440 s each on 8 vCPUs (AMD EPYC 9755).", "r²SCAN relaxations of forms, paths and saddles in the DFT code, 52 runs (203 to 205 atoms): 17 to 431 s each on one H100.", "r²SCAN single point, with a search for lower electronic states, in the DFT code, 22 runs (203 to 205 atoms): 40 to 59 s each on one H100.", "PBEsol stresses of the perfect crystal, for its lattice, in the DFT code (1 atoms): 4 s on 16 vCPUs (AMD EPYC).", "PBEsol single point, with a search for lower electronic states, in the DFT code, 11 runs (203 to 205 atoms): 29 to 38 s each on one H100.", "RPBE stresses of the perfect crystal, for its lattice, in the DFT code (1 atoms): 5 s on 16 vCPUs (AMD EPYC).", "RPBE single point, with a search for lower electronic states, in the DFT code, 11 runs (203 to 205 atoms): 32 to 45 s each on one H100.", "r²SCAN single point, with a search for lower electronic states, in the DFT code, 7 runs (107 to 204 atoms): 23 to 58 s each on one H200.", "PBEsol single point, with a search for lower electronic states, in the DFT code, 5 runs (107 to 204 atoms): 18 to 28 s each on one H200.", "RPBE single point, with a search for lower electronic states, in the DFT code, 5 runs (107 to 204 atoms): 18 to 30 s each on one H200.", "r²SCAN relaxations of forms, paths and saddles in the DFT code, 8 runs (107 to 108 atoms): 240 to 584 s each on 8 vCPUs (AMD EPYC, Intel Xeon).", "r²SCAN single point, with a search for lower electronic states, in the DFT code (108 atoms): 371 s on 16 vCPUs (AMD EPYC).", "PBEsol single point, with a search for lower electronic states, in the DFT code (108 atoms): 311 s on 8 vCPUs (AMD EPYC).", "RPBE single point, with a search for lower electronic states, in the DFT code (108 atoms): 339 s on 8 vCPUs (AMD EPYC)."]}